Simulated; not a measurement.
{"formula": "K2CrO4", "space_group": "Pnma", "property": "relaxed structure and ground state", "method": {"name": "revPBE", "program": "dft", "in_general": "The crystal is relaxed with density functional theory in a plane-wave PAW code, using revPBE, a GGA functional, with spin. DFT starts from a learned potential's guess (PET-MAD or PET-OMat) where that lies near the starting structure, and from the starting structure too where the guess goes far. A few collinear magnetic orders are tried wherever a moment survives, and the relaxation keeps the starting symmetry unless such an order lowers it. All this is at 0 K, for perfectly ordered crystals, without zero-point energy, spin–orbit coupling, a Hubbard U or long-range dispersion forces."}, "structure": {"cell": {"a": 8.112, "b": 6.14, "c": 11.328}, "sites": [["K", "4c", -0.0525, 0.25, 0.1769], ["K", "4c", 0.3309, 0.25, 0.9344], ["Cr", "4c", 0.3026, 0.25, 0.6209], ["O", "4c", 0.171, 0.25, 0.5073], ["O", "4c", 0.4935, 0.25, 0.5692], ["O", "8d", 0.2745, 0.0295, 0.7036]], "relaxed_in": "revPBE", "starting_structure": "a measured one from the Crystallography Open Database", "before_relaxation": {"space_group": "Pnma", "cell": {"a": 7.663, "b": 5.922, "c": 10.388}, "sites": [["K", "4c", 0.0111, 0.25, 0.1998], ["K", "4c", 0.3346, 0.25, 0.9145], ["Cr", "4c", 0.271, 0.25, 0.5794], ["O", "4c", 0.1976, 0.25, 0.43], ["O", "4c", 0.4845, 0.25, 0.58], ["O", "8d", 0.1978, 0.0233, 0.6529]]}}, "values": {"volume_Å3_per_atom": 20.15, "density_g_per_cm3": 2.29, "formation_energy_eV_per_atom": -1.953, "band_gap_eV": 2.97, "least_direct_gap_eV": 2.97, "magnetic_order": "none"}, "measured": ["The calculation began from the structure of COD 9007570 (McGinnety, Acta Crystallographica B, 1972, doi:10.1107/S0567740872007022)."], "notes_on_the_results": {"notes": ["Relaxed K₂CrO₄: space group Pnma, 28 atoms in the primitive cell, 20.15 Å³ per atom, 2.29 g/cm³", "Neighbours: K1 has 8 O at 2.81 to 3.34 Å. K2 has 6 O at 2.74 to 3.18 Å [2 more O at 3.60 Å]. Cr has 4 O (3 at 1.66 and 1 at 1.67 Å) [CrO₄ tetrahedron]. O1 has 1 Cr at 1.67 Å and 4 K (1 at 2.84, 1 at 3.06 and 2 at 3.18 Å). O2 has 1 Cr at 1.66 Å and 4 K (1 at 2.74, 1 at 2.81 and 2 at 3.34 Å). O3 has 1 Cr at 1.66 Å and 3 K (1 at 2.83, 1 at 2.85 and 1 at 2.98 Å). The shortest K–Cr distance is 3.56 Å.", "DFT ends in this structure from a learned potential's guess, which lay near the starting structure.", "Formation energy: −1.953 eV per atom, from bcc K (space group Im-3m), antiferromagnetic bcc Cr (space group Im-3m) and O₂ molecules.", "Magnetism: no moments. No lower state came from starting with parallel or opposed spins.", "Band gap (revPBE): 2.97 eV, direct, at Γ. The conduction bands are as low at a point near k = (0, 0.42, 0), to within 0.01 eV. Here k is in the reciprocal axes of the conventional cell."]}, "run_times": {"this_calculation": ["The learned potential PET-OMat, first guess at the structure, which DFT may not use (28 atoms): 11 s on 4 vCPUs (AMD EPYC).", "revPBE single point, 7 runs (28 atoms): from 4 s (12 k-points, light settings) to 1.8 min (24 k-points, spin-polarised) on 4 vCPUs, summing to 5.7 min.", "revPBE single point, 2 runs (spin-polarised, light settings): 35 s (28 atoms, 54 k-points) and 61 s (56 atoms, 24 k-points) on 16 vCPUs (AMD EPYC).", "revPBE relaxation, 2 runs (28 atoms): 16 s (16 k-points, 2 steps) and 4.2 min (24 k-points, 32 steps) on 4 vCPUs (AMD EPYC).", "revPBE single point with band energies (28 atoms, 16 k-points, bands at 43 k-points): 22 s on 16 vCPUs (AMD EPYC).", "revPBE single point with band energies, 2 runs (28 atoms, 16 k-points): 29 s (bands at 10 k-points) and 29 s (bands at 6 k-points) on 4 vCPUs (AMD EPYC).", "Together these used 77 vCPU-minutes."]}}